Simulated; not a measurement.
{"formula": "In4GeSb2Te", "space_group": "I-42m", "property": "infrared spectrum", "method": {"name": "r²SCAN+rVV10, from the harmonic vibrations at Γ and the Born charges, with the response to a field in r²SCAN", "program": "dft", "known_error": "In our tests of r²SCAN on 200 measured infrared and Raman lines of 41 crystals, half of the frequencies were within 1.6% and nine in ten within 7%, soft ones worst, but no intensity was compared with a measurement."}, "notes": ["By symmetry, the optical modes are 2A1 + 2B1, seen in Raman spectra alone; 4B2 + 6E, seen in both Raman and infrared spectra; and A2, seen in neither.", "Only a few kinds of bond are examined in naming a mode's motion, so it may also stretch others.", "The lines are at their harmonic, transverse frequencies. Stability away from Γ wasn't calculated. Intensities are areas, averaged over directions and for a mole of the formula as it's written. A relative one has the largest as 100, and is null where symmetry forbids the line. Brackets give the direction of the field that is absorbed. Only the main shares of the kinetic energy are given.", "The remaining notes are on the crystal's structure and ground state.", "Without spin–orbit coupling, a narrow gap in r²SCAN+rVV10 of a compound of Sb, Te, Hg or Tl can be too wide as well as too narrow.", "With spin–orbit coupling a gap in r²SCAN+rVV10 is usually too narrow, so it needn't be nearer the real one than the gap without."], "caution": "Some of these results are doubtful; see the notes after them.", "structure": {"cell": {"a": 6.442, "c": 12.903}, "sites": [["In", "8i", 0.2283, 0.2283, 0.1225], ["Ge", "2a", 0, 0, 0], ["Sb", "4d", 0, 0.5, 0.25], ["Te", "2b", 0, 0, 0.5]], "relaxed_in": "r²SCAN+rVV10", "starting_structure": "a calculated one from the Materials Project"}, "values": {"infrared_active_lines": 10, "strongest_line_cm-1": null}, "ground_state": {"method": "r²SCAN+rVV10", "program": "dft", "energy_above_hull_meV_per_atom": 6, "magnetic_order": "none"}, "notes_on_the_results": {"notes": ["In r²SCAN+rVV10 the least direct gap is only 0.14 eV, under our limit of 0.3 eV, below which the response to a field may not be converged. So the spectrum's numbers are only as calculated, and none but the number of lines counts as a value.", "The Born charges, as means over directions and each element's atoms, are 2.28 for In, −1.24 for Ge, −2.29 for Sb and −3.30 for Te. A line's dipole needn't follow from the mean Born charges, since their principal values run from −1.41 to −0.90 for Ge.", "Spin–orbit coupling closes the gap in r²SCAN+rVV10, so these values, which leave it out, may be far off."]}, "run_times": {"this_property": ["r²SCAN+rVV10 finite-difference Γ-point phonons with their ground state (8 atoms, 147 k-points): 58 s on 16 vCPUs (AMD EPYC).", "r²SCAN DFPT permittivity and Born charges with their ground state (8 atoms, 147 k-points, 8×8×8 k-mesh for the density and further k-points of its own for the field's response): 64 s on 16 vCPUs (AMD EPYC).", "Together these used 33 vCPU-minutes."]}}